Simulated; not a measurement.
{"formula": "Te", "space_group": "P3_121", "property": "the band gap as a Kohn–Sham gap plus an explicit derivative discontinuity", "method": {"name": "the GLLB-SC potential, starting from the crystal as relaxed in r²SCAN+rVV10", "program": "GPAW 26.7.0", "run_in": "GLLB-SC", "in_general": "Kuisma and colleagues' potential (2010) models exact exchange, and jumps when an electron is added. It runs self-consistently on the ground state's structure, in any antiferromagnetic order, without spin–orbit coupling. Against measured gaps (Tran and Blaha's list, 2017), at measured cells, ours err by 0.35 eV without bias for 29 common s–p semiconductors. They average 0.8 eV too high for 19 wide-gap insulators, and 0.9 too low for four copper(I) compounds. GPAW gives the levels and the discontinuity, and our own scripts find the band edges. Any check in JDFTx uses pseudopotentials from an atomic solver of our own, since it can't read GPAW's files."}, "values": {"band_gap_in_GLLB-SC_in_eV": 0.37, "excess_of_the_least_direct_gap_over_the_band_gap_in_GLLB-SC_in_eV": 0.02}, "structure": {"cell": {"a": 4.466, "c": 5.949}, "sites": [["Te", "3a", 0.2649, 0, "1/3"]], "relaxed_in": "r²SCAN+rVV10", "starting_structure": "a measured one from the Crystallography Open Database"}, "notes_on_the_results": {"notes": ["Band gap in GLLB-SC, by GPAW, on the structure that r²SCAN+rVV10 gave: 0.37 eV, indirect, from a point near k = (0.33, 0.33, 0.47) to H. At their nearest, the two edges' k-points lie 0.03 Å⁻¹ apart. The least direct gap is 0.39 eV, at a point near k = (0.33, 0.33, 0.49). Here k is in the reciprocal axes of the conventional cell.", "The Kohn–Sham levels lie 0.26 eV apart, and the derivative discontinuity raises the empty ones by 0.11 eV.", "Band gap in r²SCAN+rVV10 itself, by our DFT code in the ground state: 0.31 eV, indirect, from a point near k = (0.33, 0.33, 0.47) to H."]}, "run_times": {"this_calculation": ["GPAW, GLLB-SC ground state and band-edge search (3 atoms, 240 k-points): 36 s on 16 vCPUs (Intel Xeon)."]}}